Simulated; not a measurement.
{"reaction": "[V(H₂O)₆]³⁺ + C₄H₄O₆²⁻ ⇌ [V(C₄H₄O₆)(H₂O)₄]⁺ + 2 H₂O", "what": "Binding of C₄H₄O₆²⁻, to give V(III) with 1 × L-tartrate, at a net charge of +1", "ligand": {"name": "L-tartrate", "as_a_neutral_molecule": "C₄H₆O₆", "SMILES_without_its_movable_protons,_and_with_its_donors_numbered": "[O-:2]C(=[O:3])[C@H]([O-:1])[C@@H]([O-:6])C([O-:4])=[O:5]"}, "about": "An equilibrium in water at 25 °C and infinite dilution, of the sort that decides what wet etches, cleans and polishes dissolve and keep in solution. A complex here has one central atom, and is given in its lowest form found, with whatever number of bound waters that has. Ions and ligands are crossed to fill series, so many of these species would really precipitate, polymerise or react further, or form too slowly to be seen, and none of that is considered.", "series": ["Binding of C₄H₄O₆²⁻, to give M(III) with 1 × L-tartrate, at a net charge of +1", "Binding of L, with a charge of −2, to give V(III) with 1 × L, at a net charge of +1", "Binding of C₄H₄O₆²⁻, to give V(III) with n × L-tartrate, at a net charge of +3 − 2n"], "method": {"solvent": "There are two models of the water, both inside a continuum. The fuller one gives each solute 12 explicit outer waters, beyond any that are bound to its centre. The other has no outer waters. The continuum has no hydrogen bonds, and hydrates small or highly charged ions too weakly, so without outer waters a reaction that neutralises charge is often too favourable by many powers of ten.", "structures": "The learned potential OrbMol-v2, with a cheap continuum and corrections from DFT, searched the number of bound waters, the donors, the protons' places, the shape and the conformation. The lowest forms were then relaxed in B3LYP-D4 by PySCF, in C-PCM water with SMD's radii, with def2-SVP on H to F, def2-TZVP on heavier atoms (less the main groups' f functions), and diffuse functions on N, chalcogens and halogens. They were ranked by their free energy in ωB97M-V, the main method, less 8 kJ/mol for each bound water, which is our estimate of its gain from outer waters. The lowest was given outer waters, as were any close second and any likely form with one or two more bound waters, which may last only among outer ones. The lowest of those was then taken, by that method and the potential's vibrations, or by DFT's own where those were in doubt. It's used in every method. The model with no outer waters uses the form from which that cluster was begun, which needn't be its own lowest. Except under its clusters, a species is described below as it is with no outer waters.", "outer_waters": "The learned potential searched about 250 arrangements of the outer waters on that form, and B3LYP-D4 relaxed the whole of the likeliest cluster in which the solute keeps its protons and ligands. Its vibrations are from one-sided differences of DFT's forces, less the potential's estimate of their anharmonic error. A solute X has the chemical potential of X(H₂O)₁₂, less that of (H₂O)₁₂ at a twelfth of the liquid's concentration. One minimum so stands for the liquid's many arrangements. Bound waters may come off as it relaxes, which leaves more than 12 outer ones, and those further ones are subtracted at water's own chemical potential. The solute's conformation isn't searched again among the waters, so it may keep an inner hydrogen bond that they would really open. A free ligand, or an ion with only water's ligands, usually has the mean of two or three independent searches. Any CCSD(T) value with outer waters is ωB97M-V's, plus what CCSD(T) changes in the reaction without them, in which each proton is for this counted as H₃O⁺ less H₂O. There is none if a species has another form among the waters.", "free_energies": "All methods share the terms for nuclear motion: a rigid rotor with B3LYP-D4's unscaled harmonic vibrations, from differences of its forces, with Grimme's free-rotor entropy for modes under about 100 cm⁻¹. Small imaginary wavenumbers, which waters' nearly free turns often give, count as real. The terms include the spin's multiplicity and the symmetry number, which for a complex and its clusters is that of its donors on the nearest ideal polyhedron, halved if it's chiral and its ligand isn't. A linear complex has the whole molecule's, if that is larger. Other forms, conformers and orbital degeneracy aren't counted. Solutes are at 1 mol/L, and water is the pure liquid.", "energies": "Final energies are single points by PySCF, in the def2-TZVPD basis with density fitting, in SMD's continuum of water at 25 °C, with SMD18's radii for Br and I and at least 2 Å for each metal. Elements past Kr have def2's scalar-relativistic core potentials, and there is no other relativity, no spin–orbit coupling and no counterpoise correction. The second continuum is C-PCM, with 1.2 times the van der Waals radii (1.32 Å for H, and at least 2.4 Å for metals) and no surface tensions. The values in a vacuum are on the same structures. There most ions with two or more negative charges don't bind their last electrons, which only the basis holds in. Open shells are unrestricted. Several fillings of the centre's open shell were tried where its levels lie close.", "water": "With outer waters, a water molecule's chemical potential is the step from (H₂O)₁₂ to (H₂O)₁₃, by the means of about 16 searches of each. Without them, it's that of one molecule in the continuum, at 55.34 mol/L.", "properties": "Charges, spins and Wiberg's bond orders are of ωB97M-V's orbitals in SMD, in intrinsic atomic orbitals that are built on the free atoms' Hartree–Fock orbitals. The frontier levels are that calculation's too, where the lowest empty one is often a diffuse state, and the dipole is about the centre of mass.", "tests": "Of 464 species that were searched again with twice the starts, 13 came out over 14 kJ/mol lower with outer waters, which is 2.5 powers of ten in a constant, and 13 as much higher. The largest fall was 25 kJ/mol. Of 925 searches of outer waters on ions that had several, 1 ended over 25 kJ/mol above their middle one, or the lower of two. Such a stray is left out, but wouldn't be noticed in a complex with a ligand, which nearly always has only one. In 189 reactions with no outer waters, ωB97M-V/def2-QZVPPD was 2.9 kJ/mol from the main method on average (4.2% of their free energies' mean size). In 189 reactions with no outer waters, ωB97M-V by Psi4 was 0.9 kJ/mol from the main method on average (1.3% of their free energies' mean size).", "runs": "The runs below include those on rival forms, whose warnings needn't apply to the forms that are used."}, "results": [{"model": "with 12 outer waters", "equation": "[V(H₂O)₆]³⁺ + C₄H₄O₆²⁻ ⇌ [V(C₄H₄O₆)(H₂O)₄]⁺ + 2 H₂O", "known_error": "Against 553 binding constants that were measured, or follow from measured constants, ωB97M-V's values with 12 outer waters were 2.5 powers of ten off on average (50% of their mean size), with a mean error of +1.8. The other methods' average misses were: PBE0-D3(BJ) 3.3, r²SCAN-D4 2.9, CCSD(T) 2.5 (on 131). Between like-charged cases that differ only in the ion or the ligand, the 2741 changes were off by 67% of their measured mean size, and 92% of the 1754 of a power of ten or more had the right sign. Within one oxidation state, the 2708 changes were off by 67% of their measured mean size, and 92% of the 1736 of a power of ten or more had the right sign. The check of ωB97M-V, whose marks were 2 powers of ten, 50% and 85%, was missed. For the 80 with a ligand that we class, like this one, as binding by three or more donors, the mean error was +6.2, with a standard deviation of 4.0. For the 22 with this case's charges, the mean error was +1.6, with a standard deviation of 1.7. For the 13 with this ligand, the mean error was +1.7, with a standard deviation of 2.1. Too few have this ion to give an error for those.", "scatter": "Independent searches of one solute's outer waters scatter by about 6 kJ/mol, which here is a standard deviation of about 1.3 in the value.", "log₁₀ K of binding": {"ωB97M-V": 5.5, "PBE0-D3(BJ)": 8.1, "r²SCAN-D4": 8.2}, "agreement": "The 3 methods agree in sign, and span 2.7, or 49% of ωB97M-V's value. They share the structures and the model of the water, whose errors aren't in that spread."}, {"model": "with no outer waters", "equation": "[V(H₂O)₆]³⁺ + C₄H₄O₆²⁻ ⇌ [V(C₄H₄O₆)(H₂O)₄]⁺ + 2 H₂O", "known_error": "Against 553 binding constants that were measured, or follow from measured constants, ωB97M-V's values with no outer waters were 9.3 powers of ten off on average (185% of their mean size), with a mean error of +9.3. The other methods' average misses were: PBE0-D3(BJ) 10.0, r²SCAN-D4 10.1, LC-ωPBE-D3(BJ) 10.4, CCSD(T) 9.1 (on 188). Between like-charged cases that differ only in the ion or the ligand, the 2741 changes were off by 121% of their measured mean size, and 93% of the 1754 of a power of ten or more had the right sign. Within one oxidation state, the 2708 changes were off by 120% of their measured mean size, and 93% of the 1736 of a power of ten or more had the right sign. The check of ωB97M-V, whose marks were 2 powers of ten, 50% and 85%, was missed. For the 80 with a ligand that we class, like this one, as binding by three or more donors, the mean error was +16.8, with a standard deviation of 9.9. For the 22 with this case's charges, the mean error was +14.4, with a standard deviation of 6.3. For the 13 with this ligand, the mean error was +6.7, with a standard deviation of 3.4. Too few have this ion to give an error for those.", "log₁₀ K of binding": {"ωB97M-V": 21.6, "PBE0-D3(BJ)": 22.6, "r²SCAN-D4": 23.9, "LC-ωPBE-D3(BJ)": 22.3}, "agreement": "The 4 methods agree in sign, and span 2.3, or 11% of ωB97M-V's value. They share the structures and the model of the water, whose errors aren't in that spread.", "in_another_continuum": {"ωB97M-V in C-PCM": 34.3}}], "free_energy's_parts_kJ_per_mol": {"ωB97M-V energy in a vacuum": -2349.9, "ωB97M-V SMD solvation": 2230.8, "B3LYP-D4 nuclear motion, with spin and symmetry": -4.2, "total with no outer waters": -123.2, "ωB97M-V change to the model with outer waters": 91.8, "total with 12 outer waters": -31.4}, "species": [{"species": "[V(H₂O)₆]³⁺", "spin": "triplet", "spins_tried": ["triplet"], "ωB97M-V_⟨S²⟩": 2.004, "coordination_number": 6, "shape": "octahedral", "bonds_to_the_centre": [{"donor": "H₂O", "B3LYP-D4_lengths_Å": [2.014, 2.016, 2.017, 2.018, 2.018, 2.019], "ωB97M-V_bond_orders": [0.4, 0.39, 0.39, 0.39, 0.39, 0.39]}], "ωB97M-V_charges_e": {"V": 1.59, "H₂O, on average": 0.24}, "ωB97M-V_spin_on_the_centre": 1.97, "most_positive_proton": {"on": "O", "ωB97M-V_charge_e": 0.457, "B3LYP-D4_bond_length_Å": 0.973}, "ωB97M-V_levels_eV": {"highest filled": -11.356, "lowest empty": -1.469}, "ωB97M-V_dipole_D": 0.09, "ωB97M-V_SMD_solvation_energy_kJ_per_mol": -1958.1, "B3LYP-D4_zero_point_energy_kJ_per_mol": 390.8, "B3LYP-D4_symmetric_stretch_of_the_bonds_to_the_centre_cm⁻¹": 462, "symmetry_number": 24, "searched": {"relaxations by the learned potential": 396, "constitutions ranked by DFT": 11, "forms that DFT began to relax": 12}, "other_forms": [{"form": "[V(H₂O)₇]³⁺", "spin": "triplet", "shape": "capped octahedral", "donors": {"H₂O": 7}, "free_energy_above_it_with_no_outer_waters_kJ_per_mol": {"ωB97M-V": 31.0, "PBE0-D3(BJ)": 37.1, "r²SCAN-D4": 25.1, "LC-ωPBE-D3(BJ)": 40.8}}], "its_clusters_with_outer_waters": [{"hydrogen_bonds_given_to_the_outer_waters": 12, "hydrogen_bonds_taken_from_them": 0, "ωB97M-V_charge_on_them_e": 1.01, "B3LYP-D4_bonds_to_the_centre_Å": {"H₂O": [1.997, 2.002, 2.017, 2.025, 2.027, 2.049]}, "ωB97M-V_chemical_potential_less_that_with_no_outer_waters_kJ_per_mol": -100.6}, {"hydrogen_bonds_given_to_the_outer_waters": 12, "hydrogen_bonds_taken_from_them": 0, "ωB97M-V_charge_on_them_e": 1.0, "B3LYP-D4_bonds_to_the_centre_Å": {"H₂O": [1.995, 2.015, 2.022, 2.028, 2.03, 2.049]}, "ωB97M-V_chemical_potential_less_that_with_no_outer_waters_kJ_per_mol": -93.8}, {"hydrogen_bonds_given_to_the_outer_waters": 12, "hydrogen_bonds_taken_from_them": 0, "ωB97M-V_charge_on_them_e": 1.02, "B3LYP-D4_bonds_to_the_centre_Å": {"H₂O": [1.991, 2.0, 2.016, 2.017, 2.039, 2.046]}, "ωB97M-V_chemical_potential_less_that_with_no_outer_waters_kJ_per_mol": -111.9}]}, {"species": "C₄H₄O₆²⁻", "spin": "singlet", "the_ligands'_movable_protons_are_on": {"alcohol O": 2}, "most_positive_proton": {"on": "O", "ωB97M-V_charge_e": 0.388, "B3LYP-D4_bond_length_Å": 0.979}, "ωB97M-V_most_negative_donor's_charge_e": -0.76, "ωB97M-V_levels_eV": {"highest filled": -9.441, "lowest empty": 1.04}, "ωB97M-V_dipole_D": 1.06, "ωB97M-V_SMD_solvation_energy_kJ_per_mol": -818.2, "B3LYP-D4_zero_point_energy_kJ_per_mol": 233.3, "symmetry_number": 2, "searched": {"relaxations by the learned potential": 220, "constitutions ranked by DFT": 2, "forms that DFT began to relax": 2}, "its_clusters_with_outer_waters": [{"hydrogen_bonds_given_to_the_outer_waters": 0, "hydrogen_bonds_taken_from_them": 10, "ωB97M-V_charge_on_them_e": -0.6, "ωB97M-V_chemical_potential_less_that_with_no_outer_waters_kJ_per_mol": -13.2}, {"hydrogen_bonds_given_to_the_outer_waters": 0, "hydrogen_bonds_taken_from_them": 9, "ωB97M-V_charge_on_them_e": -0.59, "ωB97M-V_chemical_potential_less_that_with_no_outer_waters_kJ_per_mol": -13.2}, {"hydrogen_bonds_given_to_the_outer_waters": 0, "hydrogen_bonds_taken_from_them": 9, "ωB97M-V_charge_on_them_e": -0.6, "ωB97M-V_chemical_potential_less_that_with_no_outer_waters_kJ_per_mol": -10.6}]}, {"species": "[V(C₄H₄O₆)(H₂O)₄]⁺", "spin": "triplet", "spins_tried": ["triplet"], "ωB97M-V_⟨S²⟩": 2.009, "coordination_number": 6, "shape": "octahedral", "opposite_each_other": ["H₂O and H₂O", "H₂O and alcohol O of C₄H₄O₆", "H₂O and carboxyl O of C₄H₄O₆"], "bonds_to_the_centre": [{"donor": "alcohol O of C₄H₄O₆", "B3LYP-D4_lengths_Å": [1.838], "ωB97M-V_bond_orders": [0.84]}, {"donor": "carboxyl O of C₄H₄O₆", "B3LYP-D4_lengths_Å": [2.015], "ωB97M-V_bond_orders": [0.41]}, {"donor": "H₂O", "B3LYP-D4_lengths_Å": [2.064, 2.067, 2.111, 2.115], "ωB97M-V_bond_orders": [0.34, 0.34, 0.28, 0.27]}], "ωB97M-V_charges_e": {"V": 1.46, "C₄H₄O₆": -1.12, "H₂O, on average": 0.17}, "ωB97M-V_spin_on_the_centre": 2.0, "the_ligands'_movable_protons_are_on": {"alcohol O": 1, "carboxyl O": 1}, "most_positive_proton": {"on": "O", "ωB97M-V_charge_e": 0.446, "B3LYP-D4_bond_length_Å": 0.972}, "ωB97M-V_levels_eV": {"highest filled": -9.457, "lowest empty": -0.044}, "ωB97M-V_dipole_D": 23.12, "ωB97M-V_SMD_solvation_energy_kJ_per_mol": -483.9, "B3LYP-D4_zero_point_energy_kJ_per_mol": 507.6, "symmetry_number": 1, "searched": {"relaxations by the learned potential": 264, "constitutions ranked by DFT": 32, "forms that DFT began to relax": 9}, "other_forms": [{"form": "[V(C₄H₄O₆)(H₂O)₃]⁺", "spin": "triplet", "shape": "octahedral", "donors": {"carboxyl O of C₄H₄O₆": 2, "alcohol OH of C₄H₄O₆": 1, "H₂O": 3}, "the_ligands'_movable_protons_are_on": {"alcohol O, bound to the centre": 1, "alcohol O": 1}, "free_energy_above_it_with_no_outer_waters_kJ_per_mol": {"ωB97M-V": 9.9, "PBE0-D3(BJ)": 12.4, "r²SCAN-D4": 18.9, "LC-ωPBE-D3(BJ)": 9.9}}], "B3LYP-D4_harmonic_wavenumbers_cm⁻¹": "45 59 71 80 93 101 114 130 133 148 163 177 178 197 201 218 235 264 292 306 309 328 340 355 370 389 400 416 429 440 491 545 576 590 604 633 641 647 668 690 712 792 843 894 912 954 996 1068 1128 1199 1225 1246 1292 1322 1346 1368 1387 1578 1578 1580 1619 1669 1784 3060 3109 3331 3580 3735 3740 3741 3778 3789 3812 3813 3817", "B3LYP-D4_atoms_Å": "V 0.000 0.000 0.000; O -1.052 1.380 1.024; C -0.970 2.579 0.549; O -1.520 3.571 1.034; C -0.096 2.689 -0.718; O 0.305 1.409 -1.140; C 1.123 3.584 -0.440; O 1.896 3.071 0.644; C 1.996 3.673 -1.695; O 1.574 4.081 -2.758; O 3.252 3.277 -1.551; H -0.694 3.182 -1.504; H 0.772 4.601 -0.214; O -0.285 -1.593 1.362; O 1.054 -1.370 -1.212; O -1.749 -0.640 -0.890; O 1.632 0.447 1.187; H 1.863 1.408 1.101; H 1.556 -0.996 -1.955; H -0.080 -1.449 2.300; H -1.871 -1.582 -1.098; H 1.997 3.743 1.336; H 2.445 -0.057 1.017; H -2.595 -0.314 -0.539; H 1.650 -2.003 -0.778; H 0.038 -2.483 1.143; H 3.386 2.995 -0.619", "its_clusters_with_outer_waters": [{"hydrogen_bonds_given_to_the_outer_waters": 8, "hydrogen_bonds_taken_from_them": 6, "ωB97M-V_charge_on_them_e": 0.38, "B3LYP-D4_bonds_to_the_centre_Å": {"alcohol O of C₄H₄O₆": [1.866], "carboxyl O of C₄H₄O₆": [2.041], "H₂O": [2.031, 2.07, 2.085, 2.121]}, "ωB97M-V_chemical_potential_less_that_with_no_outer_waters_kJ_per_mol": -40.7}], "the_first_cluster's_B3LYP-D4_atoms_Å": "V 0.000 0.000 0.000; O -1.476 1.212 0.720; C -1.661 2.296 0.050; O -2.520 3.148 0.314; C -0.684 2.488 -1.121; O 0.048 1.309 -1.328; C 0.246 3.681 -0.810; O 0.943 3.521 0.411; C 1.268 3.849 -1.936; O 0.972 3.934 -3.108; O 2.534 3.903 -1.528; H -1.268 2.746 -2.022; H -0.361 4.601 -0.790; O 0.084 -1.386 1.555; O 1.562 -1.123 -0.893; O -1.383 -1.207 -0.868; O 1.350 1.012 1.198; H 1.326 1.980 0.970; H 1.788 -0.723 -1.780; H 0.255 -1.098 2.479; H -0.997 -2.085 -1.139; H 0.543 4.088 1.140; H 2.279 0.659 1.063; H -2.196 -1.423 -0.329; H 2.380 -1.025 -0.340; H -0.378 -2.266 1.548; H 2.533 3.818 -0.546; O -3.361 -1.963 0.760; H -3.417 -1.246 1.448; H -4.265 -2.121 0.449; O -3.235 0.113 2.488; H -2.738 -0.125 3.285; H -2.591 0.604 1.922; O 1.876 0.328 -3.121; H 1.202 0.883 -2.666; H 2.719 0.821 -3.011; O -2.478 3.759 2.992; H -2.639 3.450 2.070; H -2.402 2.946 3.515; O 3.541 -0.375 0.789; H 3.722 -0.768 1.676; H 4.376 0.009 0.423; O 5.665 0.734 -0.492; H 5.201 1.165 -1.249; H 6.110 1.456 -0.024; O -1.281 -3.671 1.301; H -1.388 -4.289 2.040; H -2.156 -3.236 1.169; O -0.111 4.969 2.322; H 0.479 5.046 3.087; H -0.933 4.530 2.661; O 3.548 -1.403 3.336; H 4.231 -1.104 3.956; H 2.725 -0.946 3.621; O 4.212 1.809 -2.593; H 3.760 2.623 -2.296; H 4.736 2.076 -3.365; O 1.098 -0.113 3.729; H 0.703 0.303 4.511; H 1.166 0.587 3.046; O -0.016 -3.489 -1.232; H -0.298 -3.775 -0.339; H 0.761 -2.915 -1.080"}], "run_times": ["a search by a learned potential (OrbMol-v2, with a cheap continuum), with single points by B3LYP-D4 in C-PCM water in PySCF, 2 runs (3 to 22 atoms): 18 to 143 s each on 8 vCPUs (AMD EPYC).", "relaxation of the likeliest forms by B3LYP-D4 in C-PCM water, in PySCF, 3 runs (14 to 22 atoms): 79 to 1,194 s each on 8 vCPUs (AMD EPYC, Intel Xeon).", "a search by a learned potential (OrbMol-v2, with a cheap continuum), with single points and forces by B3LYP-D4 in C-PCM water in PySCF, 2 runs (22 atoms): 249 to 253 s each on 8 vCPUs (AMD EPYC).", "relaxation of the likeliest forms by B3LYP-D4 in C-PCM water, in PySCF (3 atoms): 17 s on 4 vCPUs (AMD EPYC).", "vibrations by B3LYP-D4 in C-PCM water, in PySCF (3 atoms): 5 s on 4 vCPUs (AMD EPYC).", "def2-TZVPD single points in PySCF, in four functionals in SMD water, and in ωB97M-V also in C-PCM and a vacuum, 6 runs (3 to 22 atoms): 11 to 757 s each on 4 vCPUs (AMD EPYC, Intel Xeon).", "vibrations by B3LYP-D4 in C-PCM water, in PySCF, 4 runs (14 to 24 atoms): 124 to 1,363 s each on 16 vCPUs (AMD EPYC, Intel Xeon).", "a search of outer waters by a learned potential (OrbMol-v2, with a cheap continuum), 7 runs (50 to 63 atoms): 601 to 2,044 s each on 32 vCPUs (AMD EPYC, Intel Xeon).", "relaxation with outer waters by B3LYP-D4 in C-PCM water, in PySCF, 6 runs (50 to 55 atoms): 909 to 1,602 s each on 16 vCPUs (AMD EPYC, Intel Xeon).", "vibrations with outer waters by B3LYP-D4 in C-PCM water, in PySCF, 21 runs (50 to 63 atoms): 1,319 to 3,541 s each on 32 vCPUs (AMD EPYC, Intel Xeon).", "def2-TZVPD single points in PySCF, in three functionals in SMD water, 6 runs (50 to 55 atoms): 1,059 to 1,705 s each on 16 vCPUs (AMD EPYC, Intel Xeon).", "a search by a learned potential (OrbMol-v2, with a cheap continuum), with single points by B3LYP-D4 in C-PCM water in PySCF (14 atoms): 129 s on 16 vCPUs (AMD EPYC).", "a search by a learned potential (OrbMol-v2, with a cheap continuum), with single points and forces by B3LYP-D4 in C-PCM water in PySCF (30 atoms): 1,747 s on 16 vCPUs (Intel Xeon).", "relaxation of the likeliest forms by B3LYP-D4 in C-PCM water, in PySCF (30 atoms): 2,218 s on 16 vCPUs (AMD EPYC).", "def2-TZVPD single points in PySCF, in four functionals in SMD water, and in ωB97M-V also in C-PCM and a vacuum, 4 runs (24 to 30 atoms): 1,055 to 1,880 s each on 8 vCPUs (AMD EPYC).", "vibrations by B3LYP-D4 in C-PCM water, in PySCF (27 atoms): 1,187 s on 32 vCPUs (AMD EPYC).", "relaxation with outer waters by B3LYP-D4 in C-PCM water, in PySCF (63 atoms): 2,019 s on 32 vCPUs (AMD EPYC).", "def2-TZVPD single points in PySCF, in three functionals in SMD water (63 atoms): 2,549 s on 32 vCPUs (AMD EPYC)."]}